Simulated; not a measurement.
{"formula": "Zn6P5", "space_group": "R-3c", "property": "band gap", "method": {"name": "HSE06, without phonons or spin–orbit coupling", "program": "dft", "known_error": "In our tests HSE06 closed several narrow gaps, of up to 0.3 eV, and an optical one of 0.75 eV. A zero can also be false where the real crystal has a lower symmetry."}, "values": {"band_gap_eV": 0.0}, "structure": {"cell": {"a": 11.032, "c": 10.731}, "sites": [["Zn", "36f", 0.0771, 0.2359, 0.4096], ["P", "12c", 0, 0, 0.1494], ["P", "18e", 0.3454, 0, 0.25]], "relaxed_in": "r²SCAN", "starting_structure": "a guess, made by putting other elements into another crystal's structure, and relaxing or resizing it with learned potentials"}, "ground_state": {"method": "r²SCAN", "program": "dft", "energy_above_hull_meV_per_atom": 98, "band_gap_eV": 0.0, "magnetic_order": "none"}, "notes_on_the_results": {"notes": ["The remaining notes are on the crystal's structure and ground state.", "The ground state's Fermi level lies about 0.8 eV below a gap of about 1.3 eV, with 2 holes between them for every 22 atoms."]}, "run_times": {"this_property": ["HSE06 single point with band energies (22 atoms, 54 k-points, bands at 6 k-points): 2.0 min on 16 vCPUs (Intel Xeon)."]}}